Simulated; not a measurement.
{"defect": "a vacancy of O", "passivant": "2 F", "place": "6.6 Å into the amorphous InGaZnO₄ from interface 2, amorphous InGaZnO₄ over amorphous Al₂O₃", "stack": "amorphous Al₂O₃ on amorphous InGaZnO₄", "series": ["the passivants of one O vacancy (at O95, a vacancy of O) in a stack of amorphous Al₂O₃ on amorphous InGaZnO₄, by the passivant", "2 F at the O vacancy of amorphous InGaZnO₄ in a stack of amorphous Al₂O₃ on amorphous InGaZnO₄, by its depth at interface 2, amorphous InGaZnO₄ over amorphous Al₂O₃"], "model": "The clean cell has 270 atoms and is 11.0 × 11.0 Å in the plane. It repeats 14 Å of amorphous InGaZnO₄ and 11 Å of amorphous Al₂O₃, with no vacuum. The periodic stack has 14 Å of amorphous InGaZnO₄ and 11 Å of amorphous Al₂O₃, with two abrupt interfaces and no hydrogen. Both glasses were melted and quenched together, with walls to keep their cations from mixing, on the learned potential NEP89, and then annealed on the learned potential PET-MAD, while a restraint kept the layers from polarising along the normal. This one was chosen from 8 that r²SCAN relaxed, by their energies, gaps, built-in fields and odd coordinations. r²SCAN aged it by keeping whichever of 630 local disturbances lowered it, and relaxed its atoms and its period at a fixed area. The disorder of so small a cell leaves a built-in field of about 0.4 V/nm in the amorphous InGaZnO₄, in r²SCAN. It is one model of many possible local structures.", "method": "Plane-wave PAW DFT in our DFT code, with waves that fade out about a cutoff of 510 eV and end at 561, the one k-point (¼, ¼, ¼) and 0.01 eV of Gaussian smearing. The meta-GGA r²SCAN and the screened hybrid HSE06 each relaxed all the atoms, at a fixed lattice. The learned potential PET-MAD, which knows no charge, relaxed 54 starts of the bare defect and 58 with the passivant, and proposed their forms. Rough neutral single points, and then the relaxed states' orbitals, suggested which charges could be stable with the Fermi level between about -0.2 and 2.9 eV on HSE06's scale below. No charge past ±4 was tried, nor past ±2 in a cell that differs from the clean one only by an O atom or an added H. r²SCAN relaxed the likeliest forms, and any that were built by rule, with the charge +2, +1 or 0 when bare and +2, +1 or 0 with the passivant. In each charge that the bare defect or the passivated one held, it also relaxed any new form among the lowest two that another learned potential found from those forms and 32 or more distortions. For the bare and the passivated defect that search had two rounds, whose starts and forms are counted together, repeats included. The second had more and other distortions, and handed up to twice as many forms to r²SCAN. HSE06 relaxed the lowest of them, and further starts. Each charge's lowest state was then solved again with a free spin and a search for lower electronic states. A charge counts only if it stays at the defect, and its periodic images are removed by this study's own solution of Komsa and Pasquarello's model for layered dielectrics. The single points are only of the charges that HSE06 holds. So small a cell can't show a shallow level. A layer's band edges are calculated apart, in the same functional on a k-mesh, and lined up by the potential at its inner atoms. They are the bulk material's, and lack a thin layer's confinement, though a monolayer's are those of the lone sheet. A crystal's have r²SCAN's shift from spin–orbit coupling, which nothing else has, and a glass's lie in the tails of its bands. No energy has vibrations or temperature.", "known_errors": "Against 10 measured activation energies of H₂'s reaction with dangling bonds and of the H's loss, with zero-point terms, HSE06 was 0.35 eV off on average (16% of their size). That missed our marks, but beat predicting no change between like cases. The others' mean misses were: HISS 0.36 eV (17%), r²SCAN 0.39 eV (18%). At the Si and Ge of a channel, its barriers counted from H₂ in the gas were on average 0.33 eV too low (21%), and its energies to free an H atom 0.48 eV too high (18%). Some of the measured barriers count from H₂ dissolved in the oxide, which could move that first error by 0.1 eV (6%) either way. Those are all in Si, SiGe, SiC or SiO₂, and no other material's, passivant's or step's energy was checked. r²SCAN's anharmonic X–H stretches were on average 2.6% from 12 measured ones, some of them on free surfaces. That failed our check, as it did no better between like cases than predicting no change. Against 10 measured levels of dangling bonds at Si and SiC under SiO₂, HSE06 was 0.58 eV off on average (28% of the gap). That failed our check, as it did no better between like cases than predicting no change. On Si its +1/0 levels were on average 0.31 eV too low (28%), and its 0/−1 levels 0.13 eV too high (12%). On SiC those of a C adatom over a second-layer C, which may not be the measured centre, were 2.01 eV too high (62%). Against 46 measured levels of main-group defects in bulk crystals, placed in the middle of such stacks' channels, HSE06 gave a value for 43, and was 0.13 eV off on average (7% of the gap). That missed our marks, but beat predicting no change between like cases. Against 24 measured levels of transition metals placed likewise, HSE06 was 0.18 eV off on average (13% of the gap). That passed our check. Against 9 measured levels in insulators, which are less surely assigned, HSE06 gave a value for 7, and was 0.54 eV off on average (8% of the insulator's calculated gap), mostly too low. That missed our marks, but beat predicting no change between like cases. Against 36 measured valence offsets at insulators, HSE06 was 0.73 eV off on average (36% of their size), mostly too low. That missed our marks, but beat predicting no change between like cases. HSE06's isotropic hyperfine couplings were a median of 22% from 9 measured ones. That missed our marks, but beat predicting no change between like cases. This stack's HSE06 barrier for holes from amorphous InGaZnO₄ into amorphous Al₂O₃, as a mean over its interfaces, is 1.21 eV (127%) under one laboratory's measurement, and has the opposite sign, so which side's band edge is the higher is probably wrong here. A 4×4 k-mesh moved r²SCAN's formation energies of seven defects by up to 0.03 eV (about 1%) in a stack on Si that is 12 Å wide, and a Si vacancy's by 0.18 eV (about 5%) in one of 11 Å. The search for forms had one round unless the method says two, and it can miss a lower one, above all in a glass. After one round, a harder search put some charge over 0.1 eV lower in r²SCAN in 18 of 70 random defects, by 0.55 eV on average (19% of those formation energies) and up to 1.3. After two, a third round did so in 8 of 50 others, by 0.47 eV on average (23% of those formation energies) and up to 1.0. A state with fewer than two unpaired electrons had our DFT code's light search for lower electronic states, and its standard one lowered none of 180 such states. In 139 defects, VASP's r²SCAN levels on the same structures differed by 0.02 eV on average (0.8% of the first layer's HSE06 gap). In 73 cases drawn at random, a wider search from another seed found a passivated form over 0.1 eV lower in r²SCAN for 21, by up to 3.44 eV (74% of its binding energy). In 69 cases, VASP's r²SCAN binding energy on the same structures differed by 0.03 eV on average (0.5%).", "notes": ["The lone interstitial: In HSE06's charge −1 it brings the new bonds Ga6–O258, In21–O75, In23–O237, In30–O237, In33–F271, In36–F271, Zn41–O237, Zn54–O75, Zn56–O224, Zn56–F271 and O82–Al176. Charge +1 is lower in part of the gap, with holes in a new bond between two of the stack's anions beside the F. At the valence edge only the ion is used, since such a glass can trap holes in that way by itself. In HSE06's charge −1 the stack has rebonded well beyond the defect, and an atom over 5 Å away has moved by over 1 Å. Its energy and levels include that rearrangement.", "In HSE06 the valence band of amorphous Al₂O₃ reaches into the gap of amorphous InGaZnO₄, to 0.06 eV, so a level or a Fermi level under that lies in that band.", "Bare: In HSE06 these atoms have left their sites in the clean stack, by up to 1.8 Å: in charge +1, Zn60 and O242; in charge 0, Zn60, O140 and O242. The energies and levels of such a charge include that rearrangement.", "Bare: No vacancy was annealed. An ionic glass can close up around an ionised one, so charge +2 may reach lower forms, which would raise its levels. In two bulk cells of amorphous IGZO, anneals gained 0.5 to 0.9 eV, though much of that may have been the glass's own ageing.", "Bare: A level within about 1 eV of an edge of amorphous InGaZnO₄ may be that of a carrier which the glass traps by itself, beside the defect.", "Bare: At a level outside the gap of amorphous InGaZnO₄, one of the two charges would in time give its carrier to those bands. It stays at the defect here, since this thin cell's gap is wider or its own atoms hold it.", "With the passivant: Other charges were tried only in r²SCAN, which gave none that HSE06 took up. This cell can't show a shallow level.", "Bare: In HSE06's charge +1 and 0 the atoms that have moved or rebonded reach nearly or right across the cell, so that form may need its own periodic images. "], "conventions": "Edges, levels and orbitals count from each functional's own valence edge of amorphous InGaZnO₄, where that layer comes nearest to the bare defect, though a lone interstitial inside that layer counts from the edge at its own place. A built-in field makes that edge vary with depth, which moves any energy that changes the charge. A binding energy is what it takes to remove the passivant, and a reaction energy is negative where passivation gives energy off. An energy at an edge or at mid-gap has the Fermi level there in amorphous InGaZnO₄, and each defect in its lowest held charge. Atoms keep their numbers in the clean stack, added ones follow those, and z runs across the layers. Each near atom is at its periodic image nearest the defect, so a bond may cross the cell's edge. An IAO charge is an atom's charge in our DFT code's intrinsic atomic orbitals.", "band_edges_eV": {"HSE06": {"amorphous InGaZnO₄": {"valence": 0.0, "conduction": 2.62}, "amorphous Al₂O₃": {"valence": 0.06, "conduction": 5.5}}, "HISS": {"amorphous InGaZnO₄": {"valence": 0.0, "conduction": 3.55}, "amorphous Al₂O₃": {"valence": -0.01, "conduction": 6.5}}, "TASK": {"amorphous InGaZnO₄": {"valence": 0.0, "conduction": 2.47}, "amorphous Al₂O₃": {"valence": -0.05, "conduction": 6.07}}, "r²SCAN": {"amorphous InGaZnO₄": {"valence": 0.0, "conduction": 1.51}, "amorphous Al₂O₃": {"valence": 0.03, "conduction": 4.4}}}, "binding_energy_eV": {"against 2 free F atoms": {"with both in charge 0": {"HSE06": 8.85, "HISS": 9.08, "r²SCAN": 9.62}, "at the valence edge": {"HSE06": 3.84, "HISS": 3.06, "r²SCAN": 6.26}, "at mid-gap": {"HSE06": 6.46, "HISS": 6.61, "r²SCAN": 7.77}, "at the conduction edge": {"HSE06": 8.85, "HISS": 9.08, "r²SCAN": 9.28}}, "against 2 separate atoms of interstitial F, as found at one place 6.3 Å into the amorphous InGaZnO₄": {"at the valence edge, with that as the fluoride ion": {"HSE06": 2.09, "r²SCAN": 1.86}, "at mid-gap, with that as the fluoride ion": {"HSE06": 2.09, "r²SCAN": 1.86}, "at the conduction edge, with that as the fluoride ion": {"HSE06": 1.85, "r²SCAN": 1.86}, "at mid-gap, with that in its lowest charge, which in HSE06 is +1": {"r²SCAN": 1.86}}}, "reaction_energy_at_mid-gap_eV": {"exchanging atoms with F₂ molecules": {"HSE06": -4.91, "HISS": -5.31, "r²SCAN": -6.06}, "from 2 HF, giving off H₂": {"HSE06": 0.9, "HISS": 0.77, "r²SCAN": -0.42}}, "effect on the gap of amorphous InGaZnO₄": {"bare, it has a deep level in the gap; with the passivant, it is neutral across the gap": ["HSE06", "HISS"], "bare, it has the charge +2 across the gap, as a fixed charge or an ionised donor; with the passivant, it is neutral across the gap": ["r²SCAN"]}, "lowest_held_charges_as_the_Fermi_level_rises_through_that_gap": {"bare": {"HSE06": ["+2", "0"], "HISS": ["+2", "0"], "TASK": ["+2", "0"], "r²SCAN": ["+2"]}, "passivated": {"HSE06": ["0"], "HISS": ["0"], "r²SCAN": ["0"]}}, "charge_transition_levels_eV": {"bare": {"+2/+1, which are never the lowest together in HSE06": {"HSE06": 2.76, "HISS": 3.18, "TASK": 2.42, "r²SCAN": 1.97}, "+2/0": {"HSE06": 2.5, "HISS": 3.01, "TASK": 1.94, "r²SCAN": 1.68}, "+1/0, which are never the lowest together in HSE06": {"HSE06": 2.25, "HISS": 2.84, "TASK": 1.45, "r²SCAN": 1.4}}, "passivated": "No deep level was found."}, "agreement_of_the_functionals": {"spread_of_the_binding_energy_at_mid-gap": "1.31 eV, or 20% of HSE06's binding energy", "all_give_the_reaction_with_the_elements_one_sign": true, "all_give_one_effect_on_the_gap": false}, "bare_at_mid-gap_in_HSE06": [{"charge": "+2", "net_spin_moment_mu_B": 0, "atoms": [{"atom": "Ga17", "bonds_angstrom": {"O64": 1.779, "O243": 1.811, "O131": 1.928, "O238": 1.953}, "bond_angles_degrees": [84.6, 87.3, 93.9, 101.5, 118.8, 146.9], "iao_charge": 1.05, "iao_charge_in_the_clean_stack": 1.06}, {"atom": "Ga13", "bonds_angstrom": {"O245": 1.827, "O85": 1.838, "O258": 1.842, "O129": 1.883}, "bond_angles_degrees": [100.9, 101.6, 105.8, 105.8, 111.5, 129.0], "iao_charge": 1.06, "iao_charge_in_the_clean_stack": 1.02}, {"atom": "Zn60", "bonds_angstrom": {"O140": 1.905, "O263": 2.028, "O129": 2.089, "O68": 2.099}, "bond_angles_degrees": [78.6, 92.8, 93.8, 109.6, 132.4, 154.8], "iao_charge": 1.5, "iao_charge_in_the_clean_stack": 1.52}, {"atom": "In23", "bonds_angstrom": {"O140": 2.044, "O258": 2.05, "O127": 2.123, "O227": 2.171, "O232": 2.258}, "iao_charge": 1.2, "iao_charge_in_the_clean_stack": 1.16}, {"atom": "Zn57", "bonds_angstrom": {"O242": 1.974, "O127": 2.069, "O100": 2.091, "O232": 2.103, "O247": 2.141}, "iao_charge": 1.53, "iao_charge_in_the_clean_stack": 1.54}, {"atom": "O140", "bonds_angstrom": {"Zn60": 1.905, "In23": 2.044, "In30": 2.149}, "bond_angles_degrees": [118.1, 118.8, 119.8], "iao_charge": -1.0, "iao_charge_in_the_clean_stack": -1.05}], "distances_across_the_defect_angstrom": {"Ga13–Zn60": 3.01, "Zn60–In23": 3.39, "Ga13–In23": 3.41, "Ga17–In23": 3.75, "Ga17–Ga13": 3.79, "Ga17–Zn60": 4.44}, "new_bonds_angstrom": {"Zn57–O247": 2.14}, "broken_bonds_angstrom": {"Zn57–O140": 2.82}, "largest_move_of_a_host_atom_angstrom": {"within 5 Å": 1.26, "beyond": 0.19}, "included_correction_for_periodic_images_eV": 0.26}], "passivated_in_HSE06": [{"charge": "0", "net_spin_moment_mu_B": 0, "atoms": [{"atom": "F271", "bonds_angstrom": {"Ga17": 1.984, "Zn60": 2.139}, "bond_angles_degrees": [148.8], "iao_charge": -0.56}, {"atom": "F272", "bonds_angstrom": {"Zn54": 2.071, "In30": 2.257, "In23": 2.281}, "bond_angles_degrees": [94.0, 95.4, 127.7], "iao_charge": -0.61}, {"atom": "Ga17", "bonds_angstrom": {"O64": 1.804, "O243": 1.834, "O238": 1.981, "F271": 1.984, "O131": 2.031}, "iao_charge": 1.09, "iao_charge_in_the_clean_stack": 1.06}, {"atom": "Ga13", "bonds_angstrom": {"O258": 1.846, "O245": 1.85, "O129": 1.886, "O85": 1.902}, "bond_angles_degrees": [94.4, 98.2, 99.9, 100.1, 123.9, 131.2], "iao_charge": 1.05, "iao_charge_in_the_clean_stack": 1.02}, {"atom": "Zn60", "bonds_angstrom": {"O140": 1.973, "O129": 2.069, "O263": 2.097, "F271": 2.139, "O68": 2.221}, "iao_charge": 1.52, "iao_charge_in_the_clean_stack": 1.52}, {"atom": "In23", "bonds_angstrom": {"O258": 2.038, "O140": 2.091, "O127": 2.158, "O227": 2.179, "F272": 2.281}, "iao_charge": 1.21, "iao_charge_in_the_clean_stack": 1.16}], "distances_across_the_defect_angstrom": {"Ga13–Zn60": 2.98, "Ga13–In23": 3.3, "Zn60–In23": 3.46, "Ga17–Ga13": 3.67, "Ga17–Zn60": 3.97, "Ga17–In23": 4.02}, "new_bonds_angstrom": {"Ga17–F271": 1.98, "In23–F272": 2.28, "In30–F272": 2.26, "Zn54–F272": 2.07, "Zn60–F271": 2.14}, "largest_move_of_a_host_atom_angstrom": {"within 5 Å": 0.42, "beyond": 0.12}, "included_correction_for_periodic_images_eV": 0.0, "near_atoms_angstrom": {"In23": [-0.62, 1.09, -0.5], "F271": [1.08, -1.04, -0.59], "O258": [0.9, 1.11, 0.86], "O140": [-1.59, -0.68, 0.06], "Ga13": [1.28, -0.5, 1.68], "Zn60": [-0.49, -2.31, 0.12], "O129": [0.19, -2.0, 2.04], "F272": [-2.06, 1.95, 1.05], "O227": [-0.01, 1.94, -2.41], "Ga17": [2.71, -0.82, -1.69], "O127": [-2.49, 1.67, -1.4], "In30": [-2.84, -0.06, 1.74], "O78": [-1.42, 0.55, 3.12], "O238": [1.42, -0.56, -3.17], "O243": [3.01, 0.99, -1.53], "O245": [2.94, -1.32, 1.62], "O85": [1.41, 0.24, 3.42], "O263": [0.98, -3.8, 0.27], "O68": [-2.33, -3.48, -0.33], "O64": [3.46, -2.35, -1.11], "Zn54": [-2.94, 3.26, -0.28], "O248": [-1.38, 4.55, 0.55], "Zn41": [-0.9, 4.23, 2.46], "O131": [3.94, -1.18, -3.27], "O90": [-2.64, 3.72, 3.41]}}], "higher_forms_with_the_passivant": {"charge 0": {"r²SCAN": [{"eV_higher": 0.4, "net_spin_moment_mu_B": 0, "new_bonds_angstrom": {"Ga13–O78": 1.88, "Ga13–O140": 2.07, "Ga17–F271": 1.96, "Ga18–O193": 2.01, "In23–F271": 2.33, "In30–F272": 2.12, "Zn44–O104": 2.14, "Zn54–F272": 1.99, "Zn57–O247": 2.14, "Zn60–F271": 2.15, "O82–Al176": 2.17}, "broken_bonds_angstrom": {"Ga13–O245": 3.09, "Ga18–O78": 2.46, "Zn57–O140": 3.16, "O82–Al149": 2.62}}, {"eV_higher": 0.51, "net_spin_moment_mu_B": 0, "new_bonds_angstrom": {"Ga17–F271": 2.04, "Ga17–F272": 2.03, "In22–F272": 2.29, "In23–F271": 2.35, "In36–O64": 2.27, "In39–O117": 2.43}, "broken_bonds_angstrom": {"In22–O64": 3.14, "In39–O72": 3.08}}, {"eV_higher": 0.72, "net_spin_moment_mu_B": 0, "new_bonds_angstrom": {"Ga6–F272": 1.92, "Ga17–F271": 2.05, "In23–F271": 2.32, "Zn60–F271": 2.21, "O82–Al176": 2.14}, "broken_bonds_angstrom": {"Ga6–O103": 2.69, "O82–Al149": 2.63}}, {"eV_higher": 1.08, "net_spin_moment_mu_B": 0, "new_bonds_angstrom": {"Ga13–F271": 2.1, "Ga16–F272": 2.17, "Ga17–F271": 2.01, "In23–F271": 2.37, "Zn49–O126": 2.12, "Zn52–F272": 2.08, "Zn60–F272": 1.92}}]}}, "charges_tried_and_not_held_with_the_passivant": {"r²SCAN": {"+2": "a hole lay in the stack's own filled states, wholly or in part", "+1": "the charge or a change of bonds went elsewhere in the stack"}}, "run_times": ["r²SCAN relaxation in our DFT code, 62 runs (269 to 271 atoms): 71 to 1,007 s each on 16 vCPUs (AMD EPYC, Intel Xeon, Intel Xeon 6975P-C).", "search of the defect's forms with the learned potential PET-MAD, 6 runs (269 to 271 atoms): 274 to 718 s each on 16 vCPUs (AMD EPYC, Intel Xeon).", "r²SCAN single point with a search for lower states in our DFT code, 10 runs (269 to 271 atoms): 122 to 332 s each on 16 vCPUs (AMD EPYC, Intel Xeon).", "r²SCAN rough single points on the proposed forms in our DFT code, 19 runs (269 to 271 atoms): 26 to 259 s each on 16 vCPUs (AMD EPYC, AMD EPYC 9R45, Intel Xeon).", "relaxations with a learned potential, and not DFT, 10 runs (269 to 271 atoms): 7 to 19 s each on one shared H100.", "HSE06 relaxation in our DFT code, 5 runs (269 to 271 atoms): 16 to 38 s each on one H200.", "HSE06 single point with a search for lower states in our DFT code, 7 runs (269 to 271 atoms): 34 to 42 s each on one H200.", "HSE06 relaxation in our DFT code, 3 runs (269 to 271 atoms): 333 to 524 s each on 16 vCPUs (AMD EPYC).", "HISS single point with a search for lower states in our DFT code, 2 runs (269 atoms): 55 to 64 s each on one H200.", "HISS single point with a search for lower states in our DFT code, 3 runs (269 to 271 atoms): 55 to 76 s each on one H100.", "TASK single point with a search for lower states in our DFT code, 4 runs (269 to 270 atoms): 128 to 292 s each on 16 vCPUs (AMD EPYC).", "HSE06 single point with a search for lower states in our DFT code (271 atoms): 657 s on 32 vCPUs (Intel Xeon).", "HSE06 relaxation in our DFT code, 3 runs (271 atoms): 21 to 40 s each on one H100."]}